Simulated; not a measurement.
{"formula": "CaAu3AlSn", "space_group": "C2/c", "property": "orbital make-up of the electronic states", "method": {"name": "r²SCAN, with Löwdin's projections of the states", "program": "our DFT code", "known_error": "In our tests on 61 crystals, our DFT code and VASP agreed within 0.05 eV on a centre and 1 point on a share nine times in ten, but another choice of orbitals often changes a share by 10 to 60% of itself, and typically moves a centre by 0.1 eV, or by 0.3 for an early metal's d and 0.7 for a metal's p."}, "notes": ["Our DFT code projects the states on free atoms' orbitals, made orthogonal by Löwdin's method, and our own script averages over energy, so counts and shares are approximate.", "A shell's centre is the mean energy of the middle 80% of its filled states, over all its element's atoms, and its marks are the means around their 10% and 90% points. Its count includes its share of the bonds, so a formally empty shell has one too.", "Energies are from the Fermi level, and states are counted down to −12 eV, or −17 for Al 3p, Sn 5s and Sn 5p. A shell may have gaps between its marks, so its centre is a mean and needn't be a level. Weight in a distant band can pull a mark far out, and the centre too.", "Densities of states are of both spins, and are converged to about 5%, except beside narrow peaks and in dips. Those at the Fermi level are averaged over about 0.1 eV, so beside a steep edge they take in its tail.", "The rest of the states lies in shells that aren't named, such as most elements' outer s, or in no orbital, as between the atoms. Most metals' empty p shells aren't projected on, so their neighbours' counts and shares take in part of that weight.", "The empty d shell of Ca is projected on for the shares, and not for the counts.", "The d shell of Ca is wide enough to take in part of the neighbours' states, so its weight at the Fermi level can be too high.", "These states are calculated without spin–orbit coupling, which would split Au 5d and Sn 5p."], "values": {"filled_shells": {"Au 5d": {"electrons_per_atom": 9.7, "centre_eV": -5.08, "lower_mark_eV": -6.2, "upper_mark_eV": -3.8}, "Al 3p": {"electrons_per_atom": 2.3, "centre_eV": -4.13, "lower_mark_eV": -7.8, "upper_mark_eV": -0.7}, "Sn 5s": {"electrons_per_atom": 1.7, "centre_eV": -7.18, "lower_mark_eV": -9.5, "upper_mark_eV": -2.1}, "Sn 5p": {"electrons_per_atom": 3.0, "centre_eV": -2.98, "lower_mark_eV": -6.4, "upper_mark_eV": -0.4}}, "states_at_the_fermi_level_per_eV_per_atom": 0.29, "mean_states_per_eV_per_atom_in_ranges_from_the_fermi_level": {"−1.5 to 0 eV": 0.34, "−0.3 to 0 eV": 0.33, "0 to 0.3 eV": 0.32, "0 to 1.5 eV": 0.38}, "shares_at_the_fermi_level_percent": {"Sn 5p": 29, "Ca 3d": 14, "Al 3p": 13, "Au 5d": 9, "Sn 5s": 3, "the rest": 32}, "states_at_the_fermi_level_per_eV_per_atom_of_its_element": {"Ca 3d": 0.25, "Au 5d": 0.054, "Al 3p": 0.23, "Sn 5s": 0.053, "Sn 5p": 0.52}}, "structure": {"cell": {"a": 6.49, "b": 14.207, "c": 5.967, "beta": 108.5}, "sites": [["Ca", "4e", 0, 0.2296, 0.25], ["Au", "4e", 0, 0.8047, 0.25], ["Au", "8f", 0.2137, 0.4257, 0.4223], ["Al", "4e", 0, 0.9864, 0.25], ["Sn", "4e", 0, 0.6119, 0.25]], "relaxed_in": "r²SCAN", "starting_structure": "a calculated one from the Alexandria database"}, "ground_state": {"method": "r²SCAN", "program": "our DFT code", "energy_above_hull_meV_per_atom": 112, "magnetic_order": "none"}, "notes_on_the_results": {"notes": ["Within 1.5 eV of the Fermi level the density of states, per eV and atom and averaged over about 0.1 eV, is highest (0.44) at the upper end of that range. Within 1.5 eV of the Fermi level it is lowest (0.28) at −0.40 eV."]}, "run_times": {"this_property": ["Our DFT code, r²SCAN single point with density of states, 2 runs (12 atoms, 7×7×7 k-mesh, 12×12×12 k-mesh for the density of states): 68 to 90 s each on 16 vCPUs (Intel Xeon).", "Of these, the runs added for the analysis of the shells (methods run: r²SCAN) used 18 vCPU-minutes.", "Of these, the runs added for the analysis of the Fermi level (methods run: r²SCAN) used 24 vCPU-minutes.", "A calculation may also rest on runs that weren't added for it."]}}